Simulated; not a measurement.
{"formula": "KTl2USe4", "space_group": "P2/m", "property": "refractive index and optical absorption", "method": {"name": "r²SCAN+rVV10 by independent particles, moved to HSE06's gap, without excitons, local fields, phonons or spin–orbit coupling", "program": "dft", "known_error": "We have no test on magnets, and in our tests on 54 other crystals with direct gaps over 1.2 eV, it missed the refractive index measured below the gap by 3% on average."}, "notes": ["In a magnet one shift for all transitions is crude, and those within an ion's own shell, which colour many such crystals, are missing. With Tl and uranium, spin–orbit coupling could lower the edge by anything from almost nothing to about 1.2 eV, and no value from this spectrum is corrected for that. If p, d or f levels of Tl and uranium form a band edge, spin–orbit coupling mixes them, which can brighten a weak or forbidden transition, though not one that parity forbids. r²SCAN+rVV10 misplaces the f levels of uranium, so the transitions from or to them are unreliable.", "Spin–orbit coupling, which is left out, splits a partly filled f shell, and may change the gap and this spectrum markedly.", "The onsets share the error of HSE06's gap. We have no test on such magnets, and in our tests on four magnetic dioxides of actinides HSE06 missed the measured gap by 0.3 eV on average.", "The remaining notes are on the crystal's structure and ground state.", "A partly filled 5f shell has several states in r²SCAN, and a calculation can end in one that is up to 0.1 eV per atom above the lowest, with another gap and another ranking of the magnetic orders.", "The ground state's moments on uranium are the spins alone, without the orbital moments that spin–orbit coupling brings. The real moments on uranium, and their order, may be quite different, or they may vanish.", "r²SCAN puts the filled 5f levels of uranium too high and the empty ones too low, so the real gap may be much wider than r²SCAN's.", "The ground state's two gaps alone don't show whether spin–orbit coupling has inverted the bands.", "With spin–orbit coupling a gap in r²SCAN+rVV10 is usually too narrow, unless the bands are inverted, so it needn't be nearer the real one than the gap without.", "r²SCAN+rVV10 can choose the wrong magnetic order, or give one to a crystal that really has none."], "caution": "Some of these results are doubtful; see the notes after them.", "values": {"refractive_index_at_long_wavelengths": 2.83, "electronic_permittivity": 8.01, "refractive_index_at_589_nm": 3.19, "refractive_index_at_589_nm_by_polarisation": {"nearly perpendicular to the bc plane": 2.87, "along b": 3.26, "at 6° from c": 3.42}, "birefringence_at_long_wavelengths": 0.528, "birefringence_at_589_nm": 0.548, "abbe_number": null, "onset_of_direct_absorption_at_1_per_μm_eV": 1.23, "onset_above_band_gap_eV": 0.12, "onset_of_direct_absorption_at_10_per_μm_eV": 2.23, "direct_absorption_at_589_nm_per_μm": 8.6, "efficiency_of_an_ideal_solar_cell_0.5_μm_thick_by_direct_absorption_percent": 29.0}, "structure": {"cell": {"a": 7.682, "b": 4.265, "c": 7.85, "beta": 107.77}, "sites": [["K", "1a", 0, 0, 0], ["Tl", "1f", 0, 0.5, 0.5], ["Tl", "1g", 0.5, 0, 0.5], ["U", "1e", 0.5, 0.5, 0], ["Se", "2m", 0.2942, 0, 0.7914], ["Se", "2n", 0.2903, 0.5, 0.2163]], "relaxed_in": "r²SCAN+rVV10", "starting_structure": "a calculated one from the Alexandria database"}, "ground_state": {"method": "r²SCAN+rVV10", "program": "dft", "energy_above_hull_meV_per_atom": 45, "magnetic_order": "antiferromagnetic"}, "notes_on_the_results": {"notes": ["Every transition is moved up by 0.59 eV, which makes the least direct gap 1.19 eV, as in HSE06. The band gap in HSE06 is 1.12 eV, and without phonons nothing is absorbed between the two.", "The transition across r²SCAN+rVV10's least direct gap is forbidden or nearly so: its Kane energy 2|p|²/m is under 0.01 eV. The first transition at that point whose mean Kane energy is 1 eV or more lies 2.52 eV higher.", "The polarisations' onsets lie close together: their spread, from where one reaches 1 per μm to where all do, is 0.06 eV.", "Up to 8 eV, the mean ε₂, smoothed by 0.1 eV, has peaks of 2.3 at 1.5 eV, 6.5 at 2.8 eV and 11 at 4.6 eV.", "Light of 589 nm lies above the direct gap, so the index there is the real part of a complex one, which we haven't tested and which can change fast with the wavelength. The mean index rises by 0.4025 from 656 to 486 nm, for an Abbe number of 5.4, which doesn't count, since the crystal absorbs at or near those wavelengths.", "Sunlight (AM1.5G) offers 43.9 mA/cm² above the band gap of 1.12 eV, of which a film 500 nm thick on a mirror, with no reflection at its front, absorbs 38.4 by direct transitions. With only the radiative loss of a perfect absorber with that gap, a film's efficiency would be 29.0%."]}, "run_times": {"this_property": ["HSE06 single point with band energies (16 atoms, 24 k-points, bands at 5 k-points, spin-polarised): 22 min on 16 vCPUs (Intel Xeon).", "PBEsol+U single point, 2 runs (16 atoms, 6 k-points, spin-polarised): 29 to 90 s each on 4 vCPUs (Intel Xeon).", "PBEsol+U search for the lowest filling of the orbitals (16 atoms, 6 k-points, spin-polarised, light settings): 8.8 min on 4 vCPUs (Intel Xeon).", "HSE06 single point with band energies, with its SCF unconverged, 2 runs (16 atoms, 24 k-points, bands at 5 k-points, spin-polarised): 3.0 to 4.8 min each on 32 vCPUs (Intel Xeon).", "r²SCAN+rVV10 single point with independent-particle optics, 2 runs (16 atoms, 192 k-points, spin-polarised): 87 s (1 k-point for the optics, 50 empty bands) and 23 min (110 empty bands, k·p interpolation between the k-points) on 16 vCPUs (AMD EPYC).", "Together these used 17 vCPU-hours."]}}